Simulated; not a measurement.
{"material": "amorphous SiO₂/largely crystalline HfO₂ with an oxide layer of 75% Pm and 25% Lu", "family": "dipole layers between amorphous silica and largely crystalline hafnia", "design": {"dopant": "Pm", "codopant": "Lu", "share": 25}, "added_cations_1e14_per_cm2": {"Lu": 1.81, "Pm": 5.44}, "method": "Learned potentials made this structure. NEP89 quenched the two films, and PET-MAD relaxed them, and then, with every mass set to 25 u, melted the middle of the stack at 5000 K, held it at 3200 K for 4.5 ps, cooled it to 1400 K in 9 ps and then to 100 K, and relaxed it. r²SCAN in our DFT code at 500 eV (PAW, Γ point, dipole correction) then relaxed it for up to 12 steps, towards 0.12 eV/Å. Atoms tagged 0 stayed where the potentials put them, and those tagged 2 moved as one body. The undoped stacks' and crystalline oxides' values were calculated beforehand in our DFT code, with the same PAW files. A threshold shift is the vacuum step of a blank, which is the same stack with a layer of HfO₂, less this stack's. The learned potential is poor for open 4f shells, so it melted La in place of Pm, and only the DFT relaxation tells the two apart. There Pm is trivalent, with its 4f electrons held in the core, so their levels are left out of the gap.", "check_against_measurements": "This method missed its check: for six elements, differences between mean shifts were 0.32 V off, where 0.25 was allowed and predicting no change gives 0.44. That supports a large change's direction, and not its size. The other quantities are unchecked. No measured shift was compared for Lu. No measured shift was compared for Pm.", "limits": "There is no silicon channel, gate metal or fixed charge, and the layer was put at the interface by hand. The potentials have no explicit long-range electrostatics. PET-MAD's energies favour large dipoles more than r²SCAN's do, so it probably exaggerates differences between layers. The slab's free faces can set its gap. The melt's height is fixed by an assumed volume for each oxide, which the added thickness mostly repeats.", "note": "This is one small glass. Its step scatters from glass to glass by 0.6 to 1.2 V, depending on the layer, so only the mean of many is a prediction. A state's shares are as our DFT code divides it among the atoms, and another division would give other shares.", "caution": "Some of these results are doubtful; see the notes after them.", "zero_of_the_shifts": "The blank only adds HfO₂ to HfO₂, which should shift nothing, yet its vacuum step lies 0.26 ± 0.05 V from that of the stack with no layer, for an unknown cause. So the zero of these shifts is unsure by about that much, and those from the blank were mostly more negative than the measured ones.", "threshold_shift_of_all_cells_V": {"mean": -0.465, "standard_error": 0.071, "cells": 128, "mean_from_the_stack_with_no_layer": -0.201}, "r2SCAN": {"vacuum_step_hafnia_less_silica_eV": -1.706, "slab_gap_eV": 4.226, "highest_filled_state_shares": {"Si": 0.03, "O": 0.95, "Hf": 0.0, "Lu": 0.0, "Pm": 0.01}, "lowest_empty_state_shares": {"Si": 0.0, "O": 0.41, "Hf": 0.57, "Lu": 0.0, "Pm": 0.02}, "threshold_shift_V": -0.386, "largest_force_left_eV_per_angstrom": 1.11, "dopants": {"Lu": {"effective_coordination_number": 5.23, "oxygen_bond_angstrom": 2.202, "share_of_its_oxygens_on_Si": 0.45, "share_of_its_oxygens_on_Hf": 0.73}, "Pm": {"effective_coordination_number": 5.21, "oxygen_bond_angstrom": 2.357, "share_of_its_oxygens_on_Si": 0.48, "share_of_its_oxygens_on_Hf": 0.63}}, "Si_O_Si_bridges": 41, "oxygens_on_one_Si": 14, "O_O_bonds": 0}, "structure_from_the_learned_potentials": {"cell_angstrom": [10.5, 10.5, 29.0], "elements": "Si O Si Si Si O O O O Si O O Si O O O O O Si O O Si O O Si Si O Si O Si O O O O Si O O Si O Si O O O Si Si O Si Si Si O Si O O O Si O O O O O O O O Si O O O O O Si O O O Hf Hf Hf Hf Hf Hf O Hf O Hf O O O O O Hf Hf O O O O Hf O O O Hf O O O O O Hf O O O O Hf Hf Hf Hf O O O O O O O O Hf O Hf O O O Hf O O O O Hf O O O O Hf O Hf O O Hf O Lu O O Pm O O Lu Pm O O O Pm Pm O O Pm O Pm O O", "tags": "11110110001110111110001100100110001001000111100100111100011001000011011112122121111121212221122221111212121121221211221111211221112211222222122211111111111111111111", "positions_angstrom": [[2.482, 8.05, 15.146], [0.119, 1.69, 12.256], [4.871, 7.329, 13.308], [2.293, 7.332, 9.497], [8.864, 7.868, 6.357], [9.132, 3.906, 10.452], [1.565, 6.197, 10.428], [5.533, 2.681, 6.694], [7.373, 4.471, 6.054], [2.384, 2.802, 8.91], [2.398, 8.621, 10.466], [9.189, 8.169, 10.28], [4.687, 4.744, 11.916], [10.433, 10.126, 8.585], [4.58, 10.041, 10.387], [8.736, 1.205, 9.787], [6.823, 8.039, 10.356], [3.536, 1.887, 9.679], [8.009, 7.43, 9.387], [9.747, 3.645, 5.405], [7.304, 3.575, 8.498], [9.928, 2.061, 5.786], [4.313, 8.151, 12.1], [8.355, 7.829, 12.742], [4.35, 5.27, 8.814], [6.373, 3.944, 7.205], [5.476, 5.884, 12.878], [0.784, 9.171, 7.573], [3.167, 4.187, 8.695], [1.576, 5.616, 11.942], [2.52, 2.452, 12.54], [6.188, 0.344, 5.676], [8.029, 0.079, 7.521], [1.421, 7.861, 8.258], [1.226, 2.693, 11.629], [2.064, 2.247, 7.446], [4.922, 0.519, 8.028], [5.832, 9.214, 15.246], [10.311, 8.581, 6.436], [8.949, 4.845, 6.187], [3.718, 6.763, 8.894], [0.73, 4.206, 12.049], [3.722, 7.11, 14.493], [8.541, 4.468, 9.099], [4.806, 0.9, 9.567], [1.906, 10.106, 6.89], [2.13, 1.106, 6.313], [7.579, 1.121, 10.924], [5.07, 1.144, 6.528], [5.334, 5.141, 7.546], [3.525, 9.339, 11.346], [2.945, 10.445, 12.348], [6.16, 1.472, 10.2], [7.836, 5.86, 9.526], [7.746, 10.481, 5.915], [3.649, 1.097, 5.73], [9.071, 6.394, 5.682], [4.973, 4.97, 10.331], [5.08, 3.364, 12.591], [9.815, 1.931, 7.414], [0.899, 1.515, 5.315], [7.022, 10.228, 15.282], [9.45, 4.824, 7.744], [9.256, 0.728, 8.353], [8.181, 7.773, 7.842], [7.981, 8.925, 5.475], [1.005, 6.342, 13.229], [7.656, 2.102, 12.181], [8.751, 1.072, 5.198], [8.016, 8.598, 11.398], [6.088, 7.992, 14.143], [1.22, 2.75, 10.002], [2.145, 9.706, 19.061], [7.078, 9.388, 23.373], [8.813, 7.741, 18.232], [8.828, 6.803, 22.274], [5.325, 1.552, 22.272], [3.601, 5.445, 19.627], [5.325, 6.801, 22.275], [8.694, 5.622, 15.264], [6.91, 0.421, 19.548], [9.672, 3.898, 18.647], [1.257, 2.775, 18.123], [5.315, 1.542, 20.214], [1.824, 0.182, 23.742], [1.892, 4.258, 19.326], [0.08, 5.395, 21.795], [10.234, 8.832, 19.123], [0.077, 9.39, 23.374], [1.825, 6.802, 22.278], [0.073, 0.144, 21.79], [1.794, 1.504, 20.098], [1.802, 6.664, 20.094], [3.574, 0.139, 21.787], [0.076, 4.138, 23.376], [7.077, 2.665, 21.984], [1.824, 2.988, 23.799], [5.366, 6.483, 20.146], [9.195, 4.158, 16.469], [2.205, 1.24, 14.881], [8.863, 6.402, 20.106], [8.827, 8.239, 23.801], [7.356, 9.133, 18.726], [5.325, 0.18, 23.744], [3.663, 0.375, 19.626], [0.077, 7.92, 21.984], [0.823, 3.876, 16.48], [0.118, 1.13, 17.895], [8.824, 0.181, 23.748], [3.484, 0.474, 16.274], [8.827, 1.552, 22.273], [3.576, 9.388, 23.372], [0.205, 0.144, 19.656], [1.826, 8.242, 23.802], [5.059, 9.398, 19.879], [4.486, 9.981, 14.72], [7.078, 0.138, 21.788], [3.575, 7.914, 21.986], [2.7, 9.05, 16.43], [7.059, 6.563, 18.028], [3.713, 6.912, 18.236], [5.347, 2.786, 17.246], [0.076, 2.672, 21.981], [1.176, 0.356, 13.483], [3.024, 2.163, 17.531], [7.077, 7.915, 21.985], [8.823, 5.43, 23.745], [5.527, 7.942, 18.629], [8.815, 0.999, 20.114], [4.894, 4.061, 18.86], [5.326, 2.988, 23.798], [3.572, 5.387, 21.792], [0.129, 5.407, 19.658], [10.028, 10.271, 14.334], [7.074, 5.389, 21.79], [3.575, 2.665, 21.984], [5.324, 5.429, 23.748], [3.575, 4.136, 23.375], [8.828, 2.989, 23.801], [1.823, 1.554, 22.27], [1.674, 8.857, 14.027], [5.326, 8.239, 23.798], [7.076, 4.136, 23.373], [1.826, 5.431, 23.755], [1.702, 7.85, 18.106], [9.139, 8.538, 16.486], [4.793, 1.927, 15.486], [8.865, 3.735, 12.71], [4.488, 4.517, 16.093], [7.112, 4.042, 16.991], [4.257, 1.591, 13.378], [8.848, 0.545, 16.15], [1.642, 6.864, 15.892], [3.129, 5.184, 12.296], [4.728, 0.424, 17.844], [7.147, 4.64, 19.52], [2.493, 4.777, 15.065], [6.979, 1.717, 18.023], [7.685, 10.153, 11.604], [6.284, 5.92, 15.811], [9.06, 2.762, 15.161], [9.865, 7.775, 14.389], [10.442, 6.443, 17.969], [5.579, 8.287, 16.577]]}, "structure_after_r2SCAN": {"cell_angstrom": [10.5, 10.5, 29.0], "elements": "Si O Si Si Si O O O O Si O O Si O O O O O Si O O Si O O Si Si O Si O Si O O O O Si O O Si O Si O O O Si Si O Si Si Si O Si O O O Si O O O O O O O O Si O O O O O Si O O O Hf Hf Hf Hf Hf Hf O Hf O Hf O O O O O Hf Hf O O O O Hf O O O Hf O O O O O Hf O O O O Hf Hf Hf Hf O O O O O O O O Hf O Hf O O O Hf O O O O Hf O O O O Hf O Hf O O Hf O Lu O O Pm O O Lu Pm O O O Pm Pm O O Pm O Pm O O", "tags": "11110110001110111110001100100110001001000111100100111100011001000011011112122121111121212221122221111212121121221211221111211221112211222222122211111111111111111111", "positions_angstrom": [[2.517, 8.421, 15.033], [0.189, 2.085, 12.38], [4.805, 7.726, 13.121], [2.41, 7.54, 9.451], [8.864, 7.868, 6.357], [9.153, 3.952, 10.427], [1.68, 6.649, 10.601], [5.533, 2.681, 6.694], [7.373, 4.471, 6.054], [2.384, 2.802, 8.91], [2.615, 9.089, 9.957], [9.163, 8.195, 10.278], [4.812, 5.076, 11.924], [10.433, 10.126, 8.585], [4.815, 10.344, 10.704], [8.806, 1.23, 9.8], [6.805, 8.029, 10.359], [3.571, 1.915, 9.653], [8.003, 7.436, 9.388], [9.747, 3.645, 5.405], [7.304, 3.575, 8.498], [9.928, 2.061, 5.786], [3.885, 8.265, 11.963], [8.402, 7.933, 12.75], [4.35, 5.27, 8.814], [6.373, 3.944, 7.205], [5.534, 6.325, 12.758], [0.784, 9.171, 7.573], [3.167, 4.187, 8.695], [1.692, 5.867, 11.989], [2.692, 2.741, 12.506], [6.188, 0.344, 5.676], [8.029, 0.079, 7.521], [1.421, 7.861, 8.258], [1.356, 2.953, 11.648], [2.064, 2.247, 7.446], [4.922, 0.519, 8.028], [5.837, 9.783, 14.84], [10.311, 8.581, 6.436], [8.949, 4.845, 6.187], [3.718, 6.763, 8.894], [0.829, 4.48, 11.92], [3.797, 7.531, 14.427], [8.531, 4.487, 9.084], [4.897, 1.004, 9.555], [1.906, 10.106, 6.89], [2.13, 1.106, 6.313], [7.607, 1.188, 10.889], [5.07, 1.144, 6.528], [5.334, 5.141, 7.546], [3.432, 9.646, 11.223], [2.671, 10.705, 12.132], [6.261, 1.667, 10.08], [7.806, 5.869, 9.508], [7.746, 10.481, 5.915], [3.649, 1.097, 5.73], [9.071, 6.394, 5.682], [5.002, 5.07, 10.318], [5.386, 3.776, 12.619], [9.815, 1.931, 7.414], [0.899, 1.515, 5.315], [6.926, 10.916, 14.863], [9.45, 4.824, 7.744], [9.256, 0.728, 8.353], [8.181, 7.773, 7.842], [7.981, 8.925, 5.475], [1.13, 6.48, 13.346], [7.681, 2.113, 12.176], [8.751, 1.072, 5.198], [7.987, 8.633, 11.386], [6.018, 8.634, 13.658], [1.258, 2.804, 10.034], [2.028, 10.318, 18.97], [7.02, 10.08, 23.067], [8.721, 8.326, 17.974], [8.77, 7.496, 21.968], [5.267, 2.244, 21.966], [3.593, 6.142, 19.334], [5.268, 7.494, 21.969], [8.795, 5.969, 15.065], [6.874, 1.058, 19.27], [9.474, 4.592, 18.442], [1.46, 3.253, 17.899], [5.235, 2.168, 19.875], [1.766, 0.875, 23.436], [1.866, 4.918, 18.952], [0.023, 6.087, 21.489], [10.111, 9.615, 18.593], [0.019, 10.083, 23.068], [1.768, 7.494, 21.972], [0.015, 0.837, 21.484], [1.713, 2.205, 19.793], [1.754, 7.303, 19.814], [3.516, 0.832, 21.482], [0.019, 4.83, 23.07], [7.019, 3.357, 21.678], [1.766, 3.681, 23.493], [5.315, 7.2, 19.844], [9.214, 4.503, 16.299], [1.772, 1.429, 15.101], [8.807, 7.098, 19.807], [8.77, 8.932, 23.495], [7.328, 9.805, 18.372], [5.268, 0.873, 23.438], [3.68, 0.889, 19.358], [0.019, 8.613, 21.678], [0.898, 4.322, 16.268], [0.034, 1.868, 17.622], [8.766, 0.873, 23.442], [3.532, 0.952, 16.049], [8.77, 2.245, 21.967], [3.519, 10.08, 23.066], [0.127, 0.832, 19.369], [1.768, 8.934, 23.496], [5.149, 10.017, 19.816], [4.424, 10.519, 14.41], [7.02, 0.83, 21.482], [3.518, 8.606, 21.68], [2.707, 9.515, 16.206], [6.933, 7.227, 17.732], [3.666, 7.598, 17.959], [5.367, 3.575, 16.922], [0.018, 3.365, 21.675], [1.146, 0.576, 13.472], [3.276, 2.474, 17.543], [7.019, 8.607, 21.679], [8.765, 6.123, 23.439], [5.412, 8.767, 18.246], [8.745, 1.701, 19.822], [4.882, 4.755, 18.573], [5.268, 3.681, 23.492], [3.514, 6.08, 21.486], [0.073, 6.004, 19.362], [9.904, 10.413, 14.048], [7.016, 6.081, 21.484], [3.517, 3.358, 21.678], [5.266, 6.122, 23.442], [3.517, 4.829, 23.069], [8.77, 3.681, 23.495], [1.766, 2.246, 21.964], [1.626, 9.082, 13.885], [5.269, 8.932, 23.492], [7.018, 4.829, 23.067], [1.768, 6.124, 23.449], [1.634, 8.497, 17.911], [8.865, 8.854, 16.09], [4.641, 2.481, 15.264], [8.956, 3.732, 12.634], [4.665, 5.162, 15.794], [7.143, 4.664, 16.79], [4.548, 1.955, 13.144], [8.848, 0.82, 15.812], [1.685, 7.271, 15.824], [3.236, 5.399, 12.354], [4.602, 0.202, 17.609], [7.058, 5.47, 19.226], [2.542, 5.312, 14.974], [6.752, 2.192, 17.629], [7.621, 10.19, 11.516], [6.501, 6.557, 15.543], [9.036, 3.041, 15.038], [9.956, 7.984, 14.28], [10.411, 7.102, 17.737], [5.709, 8.795, 16.126]]}, "notes_on_the_results": {"known_limit": "Where our DFT code holds a lanthanide's 4f shell in the core, it uses pslibrary's PAW files with an added f projector. That projector was set by agreement with VASP, so a repeat in VASP isn't wholly independent. "}, "run_times": ["melt and quench of 2 cells with the learned potential PET-MAD, 64 runs (164 atoms): 3,929 to 6,379 s each on 4 vCPUs (AMD EPYC).", "r²SCAN relaxation in our DFT code, 128 runs (164 atoms): 197 to 1,053 s each on 16 vCPUs (AMD EPYC, Intel Xeon).", "HSE06 single point in our DFT code, 4 runs (164 atoms): 778 to 956 s each on 16 vCPUs (AMD EPYC, Intel Xeon)."]}